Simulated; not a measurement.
{"formula": "C5H16ClN2O4PPd", "space_group": "P-1", "property": "spin–orbit splittings at the band edges", "method": {"name": "r²SCAN with spin–orbit coupling", "program": "dft", "known_error": "In our tests on 11 semiconductors with no atom heavier than tellurium, r²SCAN's split-off energies were typically 5% under the measured ones (in Carrier and Wei, arXiv:cond-mat/0403409), while its gaps are usually too narrow, and its spin splittings have had only one test against measurement (Sakano et al., arXiv:1205.3005)."}, "notes": ["The bands, and so the gap, were made self-consistent with spin–orbit coupling, with no atom moved.", "The crystal has an inversion, which with time reversal keeps every level twofold, so no band's spins are split.", "The remaining notes are on the crystal's structure and ground state.", "In a crystal of molecules, the gap in r²SCAN+rVV10 was typically 35 to 45% narrower than by G₀W₀ in our tests."], "structure": {"cell": {"a": 7.105, "b": 7.825, "c": 10.283, "alpha": 98.18, "beta": 99.26, "gamma": 94.74}, "sites": [["N", "2i", 0.1832, 0.2521, 0.171], ["N", "2i", 0.2633, 0.1542, 0.9216], ["H", "2i", 0.0111, 0.3955, 0.3696], ["H", "2i", 0.0362, 0.2512, 0.1551], ["H", "2i", 0.0435, 0.3154, 0.9259], ["H", "2i", 0.1309, 0.9719, 0.5926], ["H", "2i", 0.2053, 0.4047, 0.5034], ["H", "2i", 0.1944, 0.0919, 0.8299], ["H", "2i", 0.2071, 0.5142, 0.1331], ["H", "2i", 0.2265, 0.5345, 0.3783], ["H", "2i", 0.2616, 0.4174, 0.8955], ["H", "2i", 0.4067, 0.1673, 0.918], ["H", "2i", 0.4163, 0.4072, 0.1293], ["H", "2i", 0.3926, 0.1829, 0.6285], ["H", "2i", 0.4162, 0.7884, 0.2753], ["H", "2i", 0.4677, 0.8131, 0.7125], ["H", "2i", 0.4736, 0.5868, 0.6627], ["H", "2i", 0.4831, 0.7305, 0.5454], ["Pd", "2i", 0.2268, 0.0201, 0.0693], ["C", "2i", 0.1673, 0.4085, 0.3966], ["C", "2i", 0.1994, 0.3286, 0.9537], ["C", "2i", 0.2522, 0.2624, 0.3183], ["C", "2i", 0.2606, 0.3907, 0.1021], ["C", "2i", 0.4708, 0.2837, 0.3507], ["P", "2i", 0.1611, 0.0479, 0.3517], ["O", "2i", 0.0632, 0.9501, 0.671], ["O", "2i", 0.2083, 0.9138, 0.2405], ["O", "2i", 0.2404, 0.0214, 0.4909], ["O", "2i", 0.4648, 0.2636, 0.7042], ["Cl", "2i", 0.2759, 0.7611, 0.9466]], "relaxed_in": "r²SCAN+rVV10", "starting_structure": "a measured one from the Crystallography Open Database"}, "values": {"r²SCAN_gap_without_the_coupling_eV": 2.51, "r²SCAN_gap_with_the_coupling_eV": 2.49, "valence_top_at": "Γ", "conduction_bottom_at": "Γ", "valence_spin_splitting_meV": 0, "valence_spin_splitting_coefficient_α_eV_Å": 0, "conduction_spin_splitting_meV": 0, "conduction_spin_splitting_coefficient_α_eV_Å": 0}, "ground_state": {"method": "r²SCAN+rVV10", "program": "dft", "energy_above_hull_meV_per_atom": 131, "magnetic_order": "none"}, "notes_on_the_results": {"notes": ["Without the coupling, neither edge is a threefold level that lies clear of the other bands, so no split-off energy is given."]}, "run_times": {"this_property": ["r²SCAN single point, 2 runs (60 atoms): 8 s (18 k-points) and 12 s (72 k-points) on 16 vCPUs.", "r²SCAN single point with band energies, 2 runs (60 atoms, 18 k-points): 11 s (bands at 16 k-points) and 16 s (bands at 80 k-points) on 16 vCPUs.", "r²SCAN+SOC single point with band energies (60 atoms, 18 k-points, with a search for the band edges over many further k-points): 18 s on 16 vCPUs (AMD EPYC).", "Together these used 17 vCPU-minutes."]}}